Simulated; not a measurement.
{"formula": "SiC", "space_group": "P6_3mc", "property": "point defect", "of": {"defect": "C vacancy", "site": ["C", "2a", 0, 0, 0.1719]}, "method": {"name": "DD-RSH-CAM supercell at one k-point, with the atoms held where r²SCAN left them after a search in PBEsol, and corrected for its size", "program": "VASP 6.6.1, with our DFT code for the band gap and the permittivities, and pydefect 0.10.1 for the correction", "known_error": "Seven anion vacancies' levels were 0.2 eV from measured ones on average."}, "notes": ["VASP then ran DD-RSH-CAM on four of the defect's structures and on the perfect cell, with the atoms held. Those are the states that were stable in r²SCAN or might become so, and the hybrid hasn't tested any other charge. The valence-band top is the perfect cell's highest level, moved by r²SCAN's step from its k-point to the true top, and the gap of 3.1 eV is DD-RSH-CAM's by our DFT code. DD-RSH-CAM's share of exact exchange falls from 100% at short range to 15% at long range, which is the inverse of the crystal's electronic permittivity, and is half way between at 0.3 Å.", "The exact exchange is cut off at 8.9 Å, the radius of a sphere of the supercell's volume, but the nearest images lie only 9.2 Å apart. A bond's or an ion's electrons spread over an Å or two, so they partly exchange with their own copies, which lowers the valence band, and can put a level in DD-RSH-CAM too high in the gap by perhaps 0.2 eV.", "The remaining notes are on the crystal's structure and ground state.", "The gap in r²SCAN is typically 20 to 30% too narrow, by our tests."], "caution": "Some of these results are doubtful; see the notes after them.", "values": {"stable_charges": null, "transition_levels": null}, "structure": {"cell": {"a": 3.078, "c": 40.289}, "sites": [["Si", "2a", 0, 0, 0], ["Si", "2a", 0, 0, 0.125], ["Si", "2a", 0, 0, 0.2501], ["Si", "2b", "1/3", "2/3", 0.0625], ["Si", "2b", "1/3", "2/3", 0.3125], ["Si", "2b", "1/3", "2/3", 0.4376], ["Si", "2b", "1/3", "2/3", 0.6876], ["Si", "2b", "1/3", "2/3", 0.8751], ["C", "2a", 0, 0, 0.0469], ["C", "2a", 0, 0, 0.1719], ["C", "2a", 0, 0, 0.297], ["C", "2b", "1/3", "2/3", 0.1095], ["C", "2b", "1/3", "2/3", 0.3594], ["C", "2b", "1/3", "2/3", 0.4844], ["C", "2b", "1/3", "2/3", 0.7346], ["C", "2b", "1/3", "2/3", 0.9221]], "relaxed_in": "r²SCAN", "starting_structure": "a calculated one from the Materials Project"}, "ground_state": {"method": "r²SCAN", "program": "our DFT code", "energy_above_hull_meV_per_atom": 0, "magnetic_order": "none"}, "notes_on_the_results": {"notes": ["Charges from +4 to −4 were calculated, in a supercell of 288 atoms whose images lie 9.2 Å apart. There, at one mean-value k-point, away from Γ, VASP relaxed 25 defect structures with PBEsol, and then, with r²SCAN, the best at each charge that the defect held. A relaxation stops, often at its first step in the second functional, once it is predicted to gain under 4 meV more in the first or 8 meV in the second, and that gain is counted. One that runs out of steps may have up to 50 meV left. The size correction (after Kumagai and Oba) uses a static permittivity of 9.8 to 10.3 by axis. Of three sites it is on the one that is lowest at a charge of +4, by 0.07 and 0.20 eV in PBEsol. Its other charges were started only there, and on another site its levels may differ. Of the eight sites that C has, only three were calculated.", "Its levels in DD-RSH-CAM aren't settled, since the exact exchange reaches too far for a supercell of this shape.", "Counting from the valence-band top, the study from r²SCAN's energies, in HSE06's gap of 2.9 eV, has (+2/+1) at 1.54 eV; (+1/0) at 1.80 eV; (0/−1) at 2.82 eV. That puts (+2/+1) 1.33 eV, (+1/0) 1.07 eV and (0/−1) 0.05 eV below HSE06's conduction-band bottom.", "These further numbers aren't settled. By DD-RSH-CAM's own states, at +2, +1, 0 and −1, (+2/+1) lies 1.21 eV below the conduction-band bottom, and (+1/0) lies 1.08 eV below the conduction-band bottom.", "The remaining notes are on the crystal's structure and ground state.", "One structure of this formula that might lie lower, SiC (a second form in space group R3m, with 98 atoms in its primitive cell), went uncalculated, so the energy above the hull may be too low."]}, "run_times": {"this_property": ["Our DFT code, r²SCAN DFPT permittivity and Born charges with their ground state (32 atoms, 64 k-points, further k-points of its own for the field's response): 43 s on 16 vCPUs (AMD EPYC).", "Our DFT code, RPA@r²SCAN dielectric matrix at one q-point with its ground state (32 atoms, 9 k-points, 1,379 empty bands, 150 eV screening cutoff): 1.9 min on 16 vCPUs (AMD EPYC).", "Our DFT code, DD-RSH-CAM single point (32 atoms, 64 k-points): 1.8 min on 16 vCPUs (AMD EPYC).", "Our DFT code, r²SCAN single point (32 atoms, 64 k-points): 8 s on 4 vCPUs (AMD EPYC).", "Our DFT code, HSE06 single point (32 atoms, 64 k-points): 62 s on 16 vCPUs (AMD EPYC).", "Our DFT code, r²SCAN single point with band energies (32 atoms, 100 k-points, bands at 4 k-points): 11 s on 4 vCPUs (AMD EPYC).", "Our DFT code, r²SCAN DFPT Γ-point phonons, permittivity and Born charges with their ground state (32 atoms, 64 k-points, further k-points of its own for the field's response): 94 s on 16 vCPUs (AMD EPYC).", "pydefect, finite-size charge corrections, 29 runs: 4 to 8 s each on 4 vCPUs, summing to 2.6 min.", "Its runs, timed or not, include those on the perfect crystal, and the semilocal search for the defect's structures."]}}